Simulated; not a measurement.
{"formula": "BPO4", "space_group": "I-4", "property": "point defect", "of": {"defect": "C on O's site"}, "method": {"name": "r²SCAN supercell at one k-point, searched from several starting structures in PBEsol, relaxed in VASP, given its energies by single points in our DFT code, corrected for its size, and set against HSE06's band edges", "program": "VASP 6.6.1 for the supercells' structures, with our DFT code for their energies, our DFT code for the band edges and the permittivity, and pydefect 0.10.1 for the correction", "known_error": "Twenty-four acceptors' levels were 0.26 eV from measured ones on average, and mostly too deep; formation energies were 0.5 eV off for Schottky and Frenkel pairs, nearly all in halides, and a like calculation of neutral oxygen vacancies was 0.8 eV off. All those tests but the oxygen vacancies' had VASP's energies for the supercells, and not our DFT code's. The cells weren't relaxed again in our DFT code, which would usually change the energies only slightly. A capture's relaxation and emission peak are more sensitive to that."}, "notes": ["Charges from +2 to −2 were calculated, in a supercell of 78 atoms whose images lie 9.7 Å apart. There, at one mean-value k-point, away from Γ, VASP relaxed 17 defect structures with PBEsol, and then, with r²SCAN, the best at each charge that the defect held. A relaxation stops, often at its first step in the second functional, once it is predicted to gain under 4 meV more in the first or 8 meV in the second, and that gain is counted. One that runs out of steps may have up to 50 meV left. The size correction (after Kumagai and Oba) uses a static permittivity of 4.6 to 5.1 by axis.", "The remaining notes are on the crystal's structure and ground state.", "The gap in r²SCAN is typically 20 to 30% too narrow, by our tests."], "caution": "Some of these results are doubtful; see the notes after them.", "values": {"host_band_gap_eV": 9.52, "stable_charges": [2, 1, 0, -1, -2], "transition_levels": [{"charges": "+2/+1", "above_valence_band_eV": 2.25, "below_conduction_band_eV": 7.27}, {"charges": "+1/0", "above_valence_band_eV": 3.02, "below_conduction_band_eV": 6.49}, {"charges": "0/-1", "above_valence_band_eV": 5.45, "below_conduction_band_eV": 4.07}, {"charges": "-1/-2", "above_valence_band_eV": 7.31, "below_conduction_band_eV": 2.21}], "formation_energy_with_fermi_level_at_valence_band_top_eV": {"+2": null, "+1": null, "0": 4.28, "-1": 9.73, "-2": 17.04}, "formation_energy_with_fermi_level_in_mid_gap_eV": 4.28, "growth_for_these_energies": {"favours_the_defect": "most", "chemical_potentials_from_elements_at_0_K_eV": {"C": 0.0, "O": -3.41}, "in_equilibrium_with": ["elemental C", "elemental P", "solid B₂O₃ from the Materials Project"]}, "unpaired_electrons": {"+2": null, "+1": null, "0": 2, "-1": 1, "-2": 0}}, "structure": {"cell": {"a": 4.351, "c": 6.66}, "sites": [["B", "2a", 0, 0, 0], ["P", "2c", 0, 0.5, 0.25], ["O", "8g", 0.1387, 0.2414, 0.1231]], "relaxed_in": "r²SCAN", "starting_structure": "a measured one from the Crystallography Open Database"}, "ground_state": {"method": "r²SCAN", "program": "our DFT code", "energy_above_hull_meV_per_atom": 0, "magnetic_order": "none"}, "notes_on_the_results": {"notes": ["Aligned by the mean electrostatic potential, HSE06's valence-band top lies 0.91 eV below r²SCAN's, and its conduction-band bottom 0.36 eV above r²SCAN's, whose gap is 8.25 eV with the supercell's settings. Unless it is said below, a deep level stays put while those edges move, so its depth changes by that edge's shift.", "The formation energies and levels are from single points in our DFT code with r²SCAN, at the same k-point, on the structures that VASP relaxed: the perfect cell's and the defect's at charges of +2, +1, 0, −1 and −2. The elements' energies are our DFT code's too, as the chemical potentials are. The structures, the spins, the orbitals that decide which states count and the relaxation that follows a capture are VASP's. So are r²SCAN's own gap and band edges above, and the energy by which the perfect crystal traps a carrier, which therefore compares only roughly with the energies here.", "At a charge of −2, it has 1 B at 1.47 Å and 1 P at 1.57 Å, where O had 1 B at 1.46 Å and 1 P at 1.53 Å, and lies 0.3 Å off the site. At a charge of −1, with one unpaired electron and 76% of the atoms' spin on one C, it has 1 B at 1.53 Å and 1 P at 1.64 Å, where O had 1 B at 1.46 Å and 1 P at 1.53 Å, and lies 0.3 Å off the site. At a charge of 0, with two unpaired electrons and 79% of the atoms' spin on one C, it has 1 B at 1.57 Å and 1 P at 1.70 Å, where O had 1 B at 1.46 Å and 1 P at 1.53 Å. At a charge of +1, with one unpaired electron and 69% of the atoms' spin on one C, it has 1 O at 1.38 Å and 1 B at 1.54 Å, where O had 1 B at 1.46 Å and 1 P at 1.53 Å (of which 1 P is now 1.79 Å away), and lies 1.2 Å off the site, and 2 O atoms have moved 0.6 to 0.7 Å off their sites. At a charge of +2, it has 1 O at 1.27 Å and 1 B at 1.57 Å, where O had 1 B at 1.46 Å and 1 P at 1.53 Å (of which 1 P is now 1.90 Å away), and lies 1.2 Å off the site, and 2 O atoms have moved 0.7 Å off their sites.", "O₂ is taken as no richer than at 1000 K and 1 bar, and all else is at 0 K. With the Fermi level near enough to the valence-band top, or less than 1.00 eV below the conduction-band bottom, its energy is below zero, so it would form until it had pushed the Fermi level back.", "The size correction reaches 1.7 eV, so the energy at a charge of +2 and −2 is less sure. Each charge's spin was chosen at a k-point that splits degenerate levels, and in PBEsol unless another came close there, so a higher one may be the true one. Only the nearest neighbours are listed, so longer bonds may be left out. HSE06 often makes so wide a gap too narrow, by a few tenths of an eV or, in the widest, by over 2 eV, so levels may lie further from one edge or both than is given, and one just inside the true gap may be missed. The edges' error also passes into the formation energies of charged states, and of those with a shallow or localised carrier.", "With two or more holes, this defect may have a lower structure than the search found, since the atoms around it can then bond or move in more ways than were tried. So the values that this is likeliest to change aren't given, and the others are for the structures that were found."]}, "run_times": {"this_property": ["Our DFT code, r²SCAN single point, 7 runs: from 3 s (6 atoms, 144 k-points) to 39 s (78 atoms, 1 k-point, spin-polarised) on 4 vCPUs, summing to 2.9 min.", "Our DFT code, HSE06 single point with band energies (6 atoms, 75 k-points, bands at 4 k-points): 16 s on 16 vCPUs (AMD EPYC).", "Our DFT code, r²SCAN single point with band energies (6 atoms, 7×7×7 k-mesh, bands at 4 k-points): 8 s on 4 vCPUs (AMD EPYC).", "Our DFT code, r²SCAN DFPT Γ-point phonons, permittivity and Born charges with their ground state (6 atoms, 144 k-points, further k-points of its own for the field's response): 12 s on 4 vCPUs (AMD EPYC).", "pydefect, finite-size charge corrections, 17 runs: 1 to 3 s each on 4 vCPUs (AMD EPYC), summing to 32 s.", "Its runs, timed or not, include those on the perfect crystal, and any on an element, but not those behind its hull of competing phases."]}}